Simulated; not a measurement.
{"formula": "Ba7Ir12B12", "space_group": "R-3m", "property": "relaxed structure and formation energy", "method": {"name": "r²SCAN", "program": "our DFT code", "known_error": "On alloys and other crystals with few anions or none in our tests, it missed measured formation enthalpies by 0.05 eV per atom and volumes by 1.5% on average. Its competing phases and elements may have used one too. Put on one zero, their energies agreed within 0.13 meV per atom in nine of ten, but about one magnetic run in fifty ended in another state."}, "notes": ["A learned potential took the relaxation's first steps, and DFT finished it. No distortion of lower symmetry was looked for, except any that an order of spins or orbitals brings, so the crystal may be unstable against one.", "The values with spin–orbit coupling rest on a further run, with no atom moved and the spins started along c. All the others leave it out. In our tests on six compounds, our DFT code and VASP differed by 0.01 eV per atom on average in the coupling's effect on the formation energy.", "The hull is built from a list of measured and predicted phases of these elements, in the same method. Most of those were relaxed by a learned potential and then loosely by DFT, which in a few left the potential's cell as it was.", "In our tests the cohesive energies of 22 transition metals missed by 0.4 eV per atom on average, and a compound carries its elements' errors in proportion.", "The states at the Fermi level are averaged over about 0.1 eV.", "A label such as Ba1 counts that element's sites, in the structure's order.", "The formation energy is relative to bcc Ba, fcc Ir and α-rhombohedral B.", "Our list of phases has no other structure of this formula, so none was compared.", "r²SCAN can give a metal moments that are too large, or that the real one lacks, and can choose the wrong order."], "caution": "Some of these results are doubtful; see the notes after them.", "structure": {"cell": {"a": 15.334, "c": 8.385}, "sites": [["Ba", "3a", 0, 0, 0], ["Ba", "18h", 0.1014, 0.8986, 0.6909], ["Ir", "18g", 0.3305, 0, 0.5], ["Ir", "18h", 0.1266, 0.8734, 0.1378], ["B", "18f", 0.2272, 0, 0], ["B", "18f", 0.4404, 0, 0]], "relaxed_in": "r²SCAN", "before_relaxation": {"source": "a measured one from the Crystallography Open Database", "space_group": "R-3m", "cell": {"a": 15.222, "c": 8.358}, "sites": [["Ba", "3a", 0, 0, 0], ["Ba", "18h", 0.1002, 0.8998, 0.6869], ["Ir", "18g", 0.3311, 0, 0.5], ["Ir", "18h", 0.1257, 0.8743, 0.1391], ["B", "18f", 0.226, 0, 0], ["B", "18f", 0.444, 0, 0]]}}, "values": {"formation_energy_eV_per_atom": -0.597, "energy_above_hull_meV_per_atom": 0, "cohesive_energy_eV_per_atom": 6.21, "band_gap_eV": 0.0, "states_at_fermi_level_per_eV_per_atom": 0.24, "unenhanced_sommerfeld_coefficient_mJ_per_K2_per_mol_of_atoms": 0.57, "density_g_per_cm3": 9.91, "volume_Å3_per_atom": 18.36, "magnetic_order": "ferromagnetic", "kind_of_order_is_decided_in_this_method": false, "net_moment_μB_per_formula_unit": 0.92, "formation_energy_with_spin_orbit_eV_per_atom": -0.583, "band_gap_with_spin_orbit_eV": 0.0, "states_at_fermi_level_with_spin_orbit_per_eV_per_atom": 0.26, "dimensions_of_bonding": 3, "is_polar": false, "nearest_neighbours_Å": {"B–B": 1.83, "Ir–B": 2.12, "Ba–Ir": 3.11, "Ba–B": 3.14}, "neighbours": {"Ba1": "6 B at 3.48 Å, 6 Ir at 3.56 Å and 6 Ba at 3.74 Å", "Ba2": "8 Ir at 3.11 to 3.81 Å, 8 B at 3.14 to 3.60 Å and 1 Ba at 3.74 Å", "Ir1": "4 B (2 at 2.14 and 2 at 2.16 Å), 4 Ir (2 at 2.77 and 2 at 2.80 Å) and 4 Ba (2 at 3.34 and 2 at 3.44 Å)", "Ir2": "4 B (2 at 2.12 and 2 at 2.16 Å), 2 Ir at 2.77 Å and 5 Ba at 3.11 to 3.81 Å [3 more Ir at 3.79 to 3.91 Å]", "B1": "4 Ir (2 at 2.12 and 2 at 2.16 Å) and 3 Ba (2 at 3.14 and 1 at 3.48 Å)", "B2": "1 B at 1.83 Å, 4 Ir (2 at 2.14 and 2 at 2.16 Å) and 4 Ba (2 at 3.40 and 2 at 3.58 Å)"}, "lowest_mixture_of_other_formulas": [{"formula": "BaIr2B2", "space_group": "Fddd", "share_of_atoms": 0.806, "formation_energy_eV_per_atom": -0.605, "structure_is_by_analogy": true}, {"formula": "BaIrB", "space_group": "Cmce", "share_of_atoms": 0.194, "formation_energy_eV_per_atom": -0.528, "structure_is_by_analogy": true}], "energy_above_that_mixture_meV_per_atom": -6}, "measured": ["Measured at an unlisted temperature: a = 15.222 Å and c = 8.358 Å (Zeitschrift für Naturforschung B 34, 1221, 1979; COD 7209479). The relaxed volume is 1.8% larger. In the measured cell, the relaxed fractional coordinates put every atom within 0.06 Å of its measured place. One B atom's nearest B in the measured crystal lies at 1.70 Å, and in the relaxed one those two lie 1.83 Å apart. Either the calculation or the measurement may be at fault, since published coordinates are often much less sure than the cell.", "Measured: volume 18.03 Å³/atom (diffraction)."], "notes_on_the_results": {"notes": ["The relaxed crystal is itself among the listed phases, one from the Materials Project, and the Materials Project or the COD lists a sample in its space group.", "The magnetic order is undecided, since no order with opposed spins was tried."]}, "run_times": {"relaxation_and_ground_state": ["The learned potential PET-MAD, first guess at the structure, which DFT may not use (31 atoms): 12 s on 4 vCPUs (AMD EPYC).", "Our DFT code, r²SCAN single point (31 atoms, 3×3×3 k-mesh, spin-polarised): 53 s on 4 vCPUs (AMD EPYC).", "Our DFT code, r²SCAN single point, 5 runs (31 atoms): from 11 s (80 k-points, light settings) to 42 s (175 k-points, spin-polarised) on 16 vCPUs (AMD EPYC), summing to 1.9 min.", "Our DFT code, r²SCAN relaxation, 2 runs (31 atoms, 80 k-points, 5 steps): 20 s and 52 s (spin-polarised) on 16 vCPUs (AMD EPYC).", "Our DFT code, r²SCAN single point with band energies (31 atoms, 175 k-points, bands at 66 k-points, spin-polarised): 81 s on 16 vCPUs (AMD EPYC).", "Our DFT code, r²SCAN single point with density of states (31 atoms, 32 k-points, 256-point k-mesh for the density of states, spin-polarised): 35 s on 16 vCPUs (AMD EPYC).", "Our DFT code, r²SCAN+SOC single point with density of states (31 atoms, 32 k-points, 256-point k-mesh for the density of states): 12 min on 16 vCPUs (AMD EPYC).", "Together these used 4.7 vCPU-hours."]}}